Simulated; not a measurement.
{"property": "formation energy and charge levels of a defect in a 2D semiconductor or insulator", "host": "monolayer PtSe₂ (1T)", "formula": "PtSe2", "defect": "an adatom of B", "symbol": "B_ad", "series": ["Adatoms on monolayer PtSe₂, with what is put in changing", "Monolayers with B as an adatom, with the host changing"], "method": "Plane-wave PAW DFT in our DFT code, on a free-standing monolayer that repeats only in its plane, with no symmetry and no vibrations. r²SCAN+rVV10 made 109 rough relaxations in a cell of 36 sites at one k-point, from different sites, remade bonds, random moves and net spins, and from the lowest neutral shapes among 120 relaxations in a learned potential. The search had no starts from the learned potential PET-MAD. In 3,051 other cases its starts gave a neutral form over 0.1 eV (4% of a typical gap) below the other first starts' in 1.0%, and such a form of another defect in 2.4%. That test covered only neutral states. r²SCAN+rVV10 relaxed the lowest few at each charge in the main cell of 75 sites at Γ, and HSE06, which has no dispersion here, relaxed the lowest few of those, and each charge's shape at the next. r²SCAN+rVV10 also tried HSE06's lowest. rev-vdW-DF2 relaxed only r²SCAN+rVV10's lowest, or failing that HSE06's. Each of these three functionals has its own lattice, which is held. Forces were brought under 0.025 eV/Å. The charges from −2 to +2 were tried. The screened hybrid is a single point on HSE06's structure. It is r²SCAN with a share of exact exchange that follows the sheet's calculated screening, from 6% at short range to 100% at long range. Spin–orbit coupling is only in the values that name it, which are single points with any moment along the normal. Each listed charge's lowest state in the main cell was tested by our DFT code's search for lower electronic states. A charged cell is corrected to a lone defect by our own form of the dielectric-slab correction (after Komsa and others, Phys. Rev. X 4, 031044), with r²SCAN+rVV10's static polarisabilities and the far atoms' potentials.", "lab_check_and_known_error": "This kind missed its lab check for levels, sites and ionisation energies, and passed it for the type of doping. The levels were measured by tunnelling in Mo and W dichalcogenides on substrates, while these sheets are free, and are themselves uncertain by 0.1 to 0.35 eV. With spin–orbit shifts added, HSE06's one-electron levels missed 21 measured depths by 0.30 eV on average (14% of the gap, against a mark of 10%), mostly by being shallower, and ordered 87% of clearly different pairs rightly. Its charge transition levels missed 12 by 0.29 eV (15%), the screened hybrid's by 0.27 (14%), and both ordered only 55% rightly. HSE06 had the measured type of doping in 24 of 26 cases, and the site, shape or spin in 10 of 14, some of them measured on thicker crystals, and two hosts' ionisation energies missed by 3% on average. Before doubtful measurements were set aside those were 25 of 29, 10 of 15 and, for three hosts, 6%. No formation energy was checked against a measurement. In r²SCAN+rVV10, and mostly in Mo and W dichalcogenides, a cell about twice as large moved formation energies and levels by 0.02 eV on average (under 1% of the mean energy or gap), though a shallow carrier's can move by 0.2. In that functional VASP repeated 49 formation energies to 0.02 eV on average (0.7% of their mean size), and 99 levels to under 0.01 eV (0.3% of the gap). In 59 cases from across this kind, a search with three times the starts found an HSE06 state that was over 0.1 eV lower (4% of a typical gap) at 10 of 195 charges, by up to 0.85 eV, though at none in a Mo or W dichalcogenide.", "definitions": "A defect counts as named while its guests stay near their sites and no other atom leaves its own by most of a bond. Other defects of the same atoms, such as swaps, weren't searched in full. Charge transition levels are thermodynamic, between the lowest shapes and spins found at each charge, and include the weakly screened energy of charging a sheet in vacuum. Of the band gaps, only the screened hybrid's and G₀W₀'s have that energy too, so a level just beyond another method's edge (a negative depth) can be inside a free sheet's gap. The screened hybrid's depths can be a few tenths of an eV too large, as its gap is mostly wider than G₀W₀'s and lacks spin–orbit coupling. A substrate or a dielectric would narrow the gap, and make donors and acceptors shallower. A carrier spreads over the cell if its mean weight on the outer half of the atoms is over 60% of that on all. A charge that is only such a carrier isn't counted, and a method that doesn't hold a charge has no value for its levels. A defect that is positive at mid-gap acts as a donor, and one that is negative as an acceptor, while a neutral one may still be a deep trap. There two charges are given where a level lies within 0.1 eV, and a neutral defect's spread carrier counts as given up. The screening length is 2π times the in-plane polarisability. One-electron levels are Kohn–Sham eigenvalues above that method's valence band, aligned by the far atoms with no charge correction. They're among the ten bands on either side of the last filled one, less those that spread over the cell. Without spin or spin–orbit coupling each holds two electrons. HSE06's solid reservoirs have r²SCAN+rVV10's cells, which are scaled to its own minimum unless they hold layers, chains or molecules. In a limit that is rich in one of the host's elements, the monolayer sets the other's, and no further compound is considered. A method in which the monolayer is unstable against its elements has no such limits. Heights count from the bent sheet, and nearest atoms are in Å from the defect's middle, with z along the normal. Moments are Hirshfeld's. A small v is a vacancy.", "notes": ["HSE06 suits metals poorly, so its formation energies that rest on metallic Pt are less sure, though the levels don't rest on that. In HSE06, r²SCAN+rVV10 and rev-vdW-DF2 that metal has a cohesion of about 4.9, 6.1 and 5.9 eV an atom.", "In HSE06 and r²SCAN+rVV10 neutral B_ad is metastable, since the same atoms are lower as another defect, which is described at the end. No barrier between them was calculated, and no other neutral value is of that form.", "In r²SCAN+rVV10 the level to the charge +2 lies well inside the valence band, and isn't listed.", "In HSE06 the level to the charge -2 lies well inside the conduction band, and isn't listed.", "In HSE06 the charge -1 is stable over less than 0.15 eV, which is within the method's error."], "host_values": {"lattice_constants_Å": {"HSE06": [3.692], "r²SCAN+rVV10": [3.684], "rev-vdW-DF2": [3.719]}, "bonds_in_HSE06_Å": {"Pt–Se": [2.5]}, "band_gap_eV": {"HSE06": 1.98, "screened hybrid": 2.47, "r²SCAN+rVV10": 1.57, "rev-vdW-DF2": 1.3, "r²SCAN+rVV10 with spin–orbit coupling": 1.4, "G₀W₀ from r²SCAN, on HSE06's structure": 2.35}, "valence_band_from_the_vacuum_eV": {"HSE06": -6.13, "screened hybrid": -6.44, "r²SCAN+rVV10": -5.95, "rev-vdW-DF2": -5.86, "r²SCAN+rVV10 with spin–orbit coupling": -5.75}, "static_screening_length_in_r²SCAN+rVV10_Å": 45.9, "formation_energy_eV_per_formula_unit": {"HSE06": -1.55, "r²SCAN+rVV10": -1.06, "rev-vdW-DF2": -0.88}}, "formation_energy_when_neutral_eV": {"caution": "Some of these results are doubtful; see the notes after them.", "from α-B": {"HSE06": 2.17, "r²SCAN+rVV10": 2.21, "rev-vdW-DF2": 2.13}, "notes_on_the_results": {"caution": ["The defect overlaps its images, so this value depends on the cell's size. In r²SCAN+rVV10 it moves by +0.12 eV from Γ to the zone's boundary. At the charge 0 the same atoms were 0.8 eV lower as another defect, in HSE06, which isn't counted."]}}, "energy_released_as_the_free_neutral_atom_joins_the_sheet_eV": {"HSE06": 4.04, "r²SCAN+rVV10": 4.08, "rev-vdW-DF2": 4.06}, "charge_with_the_Fermi_level_at_mid_gap": {"HSE06": "0", "screened hybrid": "0", "r²SCAN+rVV10": "0", "rev-vdW-DF2": "0"}, "charges_stable_within_the_gap": {"HSE06": [1, 0, -1], "screened hybrid": [1, 0, -1]}, "charge_transition_levels": [{"transition": "(+1/0)", "caution": "Some of these results are doubtful; see the notes after them.", "from_the_vacuum_eV": {"HSE06": -5.36, "screened hybrid": -5.37, "r²SCAN+rVV10": -5.33, "rev-vdW-DF2": -5.33, "r²SCAN+rVV10 with spin–orbit coupling": -5.32}, "above_the_valence_band_eV": {"HSE06": 0.78, "screened hybrid": 1.07, "r²SCAN+rVV10": 0.62, "rev-vdW-DF2": 0.53, "r²SCAN+rVV10 with spin–orbit coupling": 0.44}, "below_the_conduction_band_eV": {"HSE06": 1.2, "screened hybrid": 1.4, "r²SCAN+rVV10": 0.95, "rev-vdW-DF2": 0.78, "r²SCAN+rVV10 with spin–orbit coupling": 0.96}, "notes_on_the_results": {"caution": ["At the charge +1 the same atoms were 0.7 eV lower as another defect, in r²SCAN+rVV10's rough search, which isn't counted. At the charge 0 the same atoms were 0.8 eV lower as another defect, in HSE06, which isn't counted."]}}, {"transition": "(0/-1)", "caution": "Some of these results are doubtful; see the notes after them.", "from_the_vacuum_eV": {"HSE06": -4.18, "screened hybrid": -4.18, "r²SCAN+rVV10": -4.31, "rev-vdW-DF2": -4.46, "r²SCAN+rVV10 with spin–orbit coupling": -4.29}, "above_the_valence_band_eV": {"HSE06": 1.95, "screened hybrid": 2.26, "r²SCAN+rVV10": 1.64, "rev-vdW-DF2": 1.41, "r²SCAN+rVV10 with spin–orbit coupling": 1.46}, "below_the_conduction_band_eV": {"HSE06": 0.03, "screened hybrid": 0.22, "r²SCAN+rVV10": -0.07, "rev-vdW-DF2": -0.1, "r²SCAN+rVV10 with spin–orbit coupling": -0.06}, "notes_on_the_results": {"caution": ["The defect overlaps its images, so this value depends on the cell's size. In r²SCAN+rVV10 it moves by +0.25 eV from Γ to the zone's boundary. At the charge 0 the same atoms were 0.8 eV lower as another defect, in HSE06, which isn't counted."]}}], "agreement_of_the_methods": "HSE06, r²SCAN+rVV10 and rev-vdW-DF2 agree on the sign of the formation energy from the elements, and span 0.08 eV, or 4% of the largest. HSE06, screened hybrid, r²SCAN+rVV10 and rev-vdW-DF2 agree on its charge at mid-gap. From the vacuum, the 4 functionals' (+1/0) levels span 0.04 eV, or 2% of HSE06's gap. From the vacuum, the 4 functionals' (0/-1) levels span 0.28 eV, or 14% of HSE06's gap.", "states": [{"charge": 1, "method": "HSE06", "net_spin_μB": 0, "structure": "One B lies 1.14 Å from the sheet's middle plane, in a hollow, with 2 Se at 1.92 and 1.98 Å and 1 Pt at 1.97 Å. Of the host's atoms, these have drawn apart: Pt–Se from 2.50 to 3.20 Å and Pt–Se from 2.50 to 3.53 Å. The sheet bends by 0.2 Å across the cell.", "Bader_charges_e": ["B +0.90"], "one_electron_levels_in_the_gap_eV": {"HSE06": ["1.51: empty, 58% on Se, 41% on Pt"], "r²SCAN+rVV10 with spin–orbit coupling": ["0.91 (×2): empty", "1.30 (×4): empty"]}, "charge_correction_eV": 0.75, "nearest_atoms": ["B 0.00 0.00 1.27", "Se -1.12 -1.41 1.92", "Pt 1.35 0.02 -0.16", "Se 0.72 1.78 1.76", "Se -0.78 0.93 -1.16", "Pt -2.61 -0.12 0.26", "Se 3.10 -1.10 1.19", "Pt -0.79 3.05 0.17", "Se -2.68 2.07 1.46", "Se 1.05 -2.19 -1.14", "Pt -0.75 -3.29 0.26"]}, {"charge": 0, "method": "HSE06", "net_spin_μB": 1, "structure": "One B lies 1.19 Å from the sheet's middle plane, in a hollow, with 2 Se at 1.91 and 1.97 Å and 1 Pt at 1.97 Å. Of the host's atoms, these have drawn apart: Pt–Se from 2.50 to 3.36 Å and Pt–Se from 2.50 to 3.52 Å. The sheet bends by 0.3 Å across the cell.", "largest_moments_μB": ["Pt 0.37", "Se 0.37"], "Bader_charges_e": ["B +0.91"], "one_electron_levels_in_the_gap_eV": {"HSE06": ["0.68: up, filled, 64% on Se, 35% on Pt", "0.14: down, filled, 74% on Se, 22% on Pt"], "r²SCAN+rVV10 with spin–orbit coupling": ["0.07 (×2): filled", "0.65: filled", "1.23: empty", "1.29 (×2): empty"]}, "nearest_atoms": ["B 0.00 0.00 1.36", "Se -1.12 -1.42 1.97", "Pt 1.36 0.04 -0.06", "Se 0.75 1.77 1.80", "Se -0.73 0.96 -1.11", "Pt -2.56 -0.09 0.30", "Se 3.16 -1.04 1.23", "Se -2.62 2.11 1.51", "Pt -0.72 3.09 0.21", "Se 1.11 -2.16 -1.10", "Pt -0.69 -3.26 0.28"], "next_states_found": [{"higher_by_eV": {"HSE06": 0.09}, "net_spin_μB": 1, "structure": "One Se lies 0.45 Å outwards and 0.97 Å sideways from a site of Se, with 1 B at 2.05 Å and 2 Pt at 2.54 Å. From it, that site's other neighbours are 1 Pt at 3.60 Å. One B lies 1.21 Å from the sheet's middle plane, in a hollow, with 2 Se at 1.94 and 2.05 Å and 2 Pt at 2.04 and 2.37 Å. Of the host's atoms, these have drawn apart: Pt–Se from 2.50 to 3.50 Å. The sheet bends by 0.2 Å across the cell."}]}, {"charge": -1, "method": "HSE06", "net_spin_μB": 0, "structure": "One B lies 1.22 Å from the sheet's middle plane, in a hollow, with 2 Se at 1.91 and 1.97 Å and 1 Pt at 1.97 Å. Of the host's atoms, these have drawn apart: Pt–Se from 2.50 to 3.07 Å, Pt–Se from 2.50 to 3.28 Å and Pt–Se from 2.50 to 3.51 Å. The sheet bends by 0.3 Å across the cell.", "Bader_charges_e": ["B +0.88"], "one_electron_levels_in_the_gap_eV": {"HSE06": ["0.26: filled, 64% on Se, 31% on Pt, 6% on B"], "r²SCAN+rVV10 with spin–orbit coupling": ["0.20 (×2): filled", "0.93 (×2): filled"]}, "charge_correction_eV": 0.8, "nearest_atoms": ["B 0.00 0.00 1.41", "Se 1.80 -0.26 2.00", "Pt -0.69 1.15 -0.03", "Se -1.92 -0.21 1.78", "Se -0.46 -1.11 -1.08", "Pt 1.36 -2.18 0.33", "Se -0.69 3.26 1.25", "Se -0.50 -3.31 1.55", "Pt -2.31 -2.17 0.24", "Se 1.33 2.05 -1.08", "Pt 3.17 1.04 0.31"]}], "lowest_neutral_shapes_of_the_search": [{"method": "r²SCAN+rVV10, roughly, in the small cell", "above_the_lowest_eV": 0.0, "net_spin_μB": 1, "structure": "One B lies 1.23 Å from the sheet's middle plane, in a hollow, with 2 Se at 1.91 and 1.98 Å and 1 Pt at 1.96 Å. Of the host's atoms, these have drawn apart: Pt–Se from 2.51 to 3.26 Å and Pt–Se from 2.51 to 3.50 Å. The sheet bends by 0.2 Å across the cell."}, {"method": "r²SCAN+rVV10, roughly, in the small cell", "above_the_lowest_eV": 0.09, "net_spin_μB": 1, "structure": "One B lies 1.20 Å from the sheet's middle plane, in a hollow, with 2 Se at 1.94 and 2.07 Å and 2 Pt at 2.04 and 2.35 Å. Of the host's atoms, these have drawn apart: Pt–Se from 2.51 to 3.48 Å and Pt–Se from 2.51 to 3.52 Å."}, {"method": "r²SCAN+rVV10, roughly, in the small cell", "above_the_lowest_eV": 1.16, "net_spin_μB": 1, "structure": "One B lies 0.61 Å beyond the sheet's outer plane of atoms, in line with a site of Se on the sheet's far side along the normal, with 3 Se at 1.97 Å. Of the host's atoms, these have drawn apart: Pt–Se from 2.51 to 3.00 Å and Pt–Se from 2.51 to 3.01 Å. The sheet bends by 0.2 Å across the cell."}], "the_same_neutral_atoms_as_another_defect": {"lower_by_eV": {"HSE06": 0.83, "r²SCAN+rVV10": 0.97}, "method": "HSE06", "net_spin_μB": 1, "structure": "One Pt lies 1.47 Å along the normal and 0.19 Å sideways from a site of Pt, with 1 B at 2.05 Å and 3 Se at 2.42 (×2) and 2.48 Å. From it, that site's other neighbours are 3 Se at 3.30 and 3.46 (×2) Å. One B lies 0.57 Å along the normal from a site of Pt, with 1 Pt at 2.05 Å and 3 Se at 2.08 and 2.11 (×2) Å. The sheet bends by 0.2 Å across the cell."}, "run_times": ["r²SCAN+rVV10 single point in our DFT code (36 atoms): 16 s on 4 vCPUs (AMD EPYC).", "r²SCAN+rVV10 rough relaxations of the search, up to eight in turn, in our DFT code, 17 runs (37 atoms): 75 to 3,105 s each on 4 vCPUs (AMD EPYC 9755).", "relaxations with a learned potential, and not DFT (37 atoms): 13 s on one shared H100.", "r²SCAN+rVV10 single point in our DFT code, 6 runs (75 to 76 atoms): 33 to 170 s each on 16 vCPUs (AMD EPYC, AMD EPYC 9755).", "r²SCAN+rVV10 relaxation in our DFT code, 13 runs (76 atoms): 155 to 425 s each on 16 vCPUs (AMD EPYC 9755).", "HSE06 single point in our DFT code (75 atoms): 15 s on one H200.", "HSE06 relaxation in our DFT code, 15 runs (76 atoms): 12 to 26 s each on one H100.", "r²SCAN+rVV10 search for a lower electronic state in our DFT code, 5 runs (76 atoms): 378 to 664 s each on 16 vCPUs (AMD EPYC 9755).", "HSE06 search for a lower electronic state in our DFT code, 6 runs (76 atoms): 24 to 36 s each on one H100.", "screened hybrid single point in our DFT code (75 atoms): 23 s on one H200.", "screened hybrid single point with a search for a lower electronic state in our DFT code, 4 runs (76 atoms): 42 to 89 s each on one H100.", "rev-vdW-DF2 single point in our DFT code (75 atoms): 21 s on 16 vCPUs (AMD EPYC).", "rev-vdW-DF2 relaxation with a search for a lower electronic state in our DFT code, 4 runs (76 atoms): 124 to 559 s each on 16 vCPUs (AMD EPYC 9755, Intel Xeon 6975P-C).", "r²SCAN+rVV10 spin–orbit single point in our DFT code (75 atoms): 12 s on one H100.", "r²SCAN+rVV10 spin–orbit single point with a search for a lower electronic state in our DFT code, 4 runs (76 atoms): 19 to 43 s each on one H100."]}